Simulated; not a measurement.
{"formula": "Rb2YIO6", "space_group": "R-3m", "property": "electric field gradients and quadrupole couplings", "method": {"name": "r²SCAN", "program": "dft", "known_error": "In our tests on 74 crystals, 83 quadrupole couplings of various elements lay typically 10% from the measured ones, and within 25% four times in five, though small ones can be far off."}, "notes": ["The gradients are for atoms at rest. Vzz is the tensor's principal value of largest size. A coupling is the size of eQVzz/h, for the isotope's tabulated quadrupole moment Q (Stone, IAEA, INDC(NDS)-0833, 2021). A site's number counts its element's sites in the structure's order.", "Spin–orbit coupling is left out, which can move the gradients at and beside I. In our tests it moved some heavy elements' by next to nothing, and Bi's in Bi₂Se₃ by over half.", "The remaining notes are on the crystal's structure and ground state.", "The gap in r²SCAN is typically 20 to 30% too narrow, by our tests."], "caution": "The crystal's structure or ground state is in some doubt; see the notes after the results.", "structure": {"cell": {"a": 6.14, "c": 29.706}, "sites": [["Rb", "6c", 0, 0, 0.1326], ["Rb", "6c", 0, 0, 0.2704], ["Y", "6c", 0, 0, 0.4002], ["I", "3a", 0, 0, 0], ["I", "3b", 0, 0, 0.5], ["O", "18h", 0.1402, 0.8598, 0.4609], ["O", "18h", 0.1455, 0.8545, 0.0362]], "relaxed_in": "r²SCAN", "starting_structure": "a calculated one from the Alexandria database"}, "values": {"sites": {"Rb1": {"Vzz_1e21_V_per_m2": 1.29, "asymmetry": 0.0, "isotope": "87Rb", "quadrupole_coupling_size_MHz": 4.16, "highest_NQR_line_MHz": 2.08}, "Rb2": {"Vzz_1e21_V_per_m2": -0.48, "asymmetry": 0.0, "isotope": "87Rb", "quadrupole_coupling_size_MHz": 1.56, "highest_NQR_line_MHz": 0.779}, "Y": {"Vzz_1e21_V_per_m2": -0.67, "asymmetry": 0.0}, "I1": {"Vzz_1e21_V_per_m2": 0.87, "asymmetry": 0.0, "Vzz_axis": "along c", "isotope": "127I", "quadrupole_coupling_size_MHz": 14.5, "highest_NQR_line_MHz": 4.34}, "I2": {"Vzz_1e21_V_per_m2": -2.64, "asymmetry": 0.0, "Vzz_axis": "along c", "isotope": "127I", "quadrupole_coupling_size_MHz": 44.0, "highest_NQR_line_MHz": 13.2}, "O1": {"Vzz_1e21_V_per_m2": 13.8, "asymmetry": 0.21, "isotope": "17O", "quadrupole_coupling_size_MHz": 8.54, "highest_NQR_line_MHz": 2.54}, "O2": {"Vzz_1e21_V_per_m2": 14.4, "asymmetry": 0.02, "isotope": "17O", "quadrupole_coupling_size_MHz": 8.88, "highest_NQR_line_MHz": 2.67}}}, "ground_state": {"method": "r²SCAN", "program": "dft", "energy_above_hull_meV_per_atom": 27, "magnetic_order": "none"}, "notes_on_the_results": {"notes": ["By Löwdin's projections, I1's p orbital along the axis of Vzz holds 0.82 electrons, and the two across it 0.82 each on average; I2's p orbital along the axis of Vzz holds 0.83 electrons, and the two across it 0.85 each on average. These counts move charge from anions to cations, so they compare only between sites with like neighbours, and to about 0.03 electron. In our tests an imbalance of under 0.2 electron followed the gradient poorly.", "The remaining notes are on the crystal's structure and ground state.", "The crystal lies 27 meV per atom above another structure of this formula, one from our own calculations in space group Fm-3m."]}, "run_times": {"this_property": ["r²SCAN single point with electric field gradients (20 atoms, 108 k-points): 16 s on 4 vCPUs (Intel Xeon).", "r²SCAN single point (20 atoms, 108 k-points): 20 s on 4 vCPUs (Intel Xeon).", "Together these used 2.4 vCPU-minutes."]}}